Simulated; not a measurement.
{"formula": "YAgSeS", "space_group": "P2_1", "property": "band gap", "method": {"name": "HSE06, without phonons or spin–orbit coupling, but for the values that name the coupling", "program": "dft", "known_error": "In our tests on 80 compounds of Cu or Ag, HSE06 missed the measured gap by 0.35 eV on average, and was usually too narrow."}, "structure": {"cell": {"a": 4.185, "b": 6.666, "c": 6.667, "beta": 91.06}, "sites": [["Ag", "2a", 0.0009, 0, 0.2519], ["Y", "2a", 0.2267, 0.4922, 0.2648], ["Se", "2a", 0.2782, 0.1967, 0.9499], ["S", "2a", 0.261, 0.7945, 0.5489]], "relaxed_in": "r²SCAN", "starting_structure": "a calculated one from the Open Quantum Materials Database"}, "values": {"band_gap_eV": 1.94, "gap_type": "direct", "valence_top_at": "Γ", "conduction_bottom_at": "Γ", "least_direct_gap_eV": 1.94, "band_gap_with_spin_orbit_eV": 1.93}, "ground_state": {"method": "r²SCAN", "program": "dft", "energy_above_hull_meV_per_atom": 20, "band_gap_eV": 1.43, "magnetic_order": "none"}, "notes_on_the_results": {"notes": ["The gap with spin–orbit coupling is HSE06's, less the 0.01 eV that the coupling takes from the gap in r²SCAN on this structure."]}, "run_times": {"this_property": ["HSE06 single point with band energies (8 atoms, 90 k-points, bands at 5 k-points): 38 s on 16 vCPUs (AMD EPYC).", "r²SCAN+SOC single point with band energies (8 atoms, 54 k-points, with a search for the band edges over many further k-points): 28 s on 16 vCPUs (AMD EPYC).", "Together these used 18 vCPU-minutes.", "Of these, the runs added for a study of the band edges with spin–orbit coupling (methods run: r²SCAN+SOC) used 7.5 vCPU-minutes.", "A calculation may also rest on runs that weren't added for it."]}}